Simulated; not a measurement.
{"formula": "BaSrGe", "space_group": "Pnma", "property": "Seebeck coefficient against doping and temperature", "of": {"carriers": "electrons"}, "method": {"name": "Boltzmann equation at a constant relaxation time, on r²SCAN's bands with spin–orbit coupling", "program": "The DFT code and BoltzTraP2 26.3.1", "known_error": "In our tests on 18 doped crystals with gaps under 1 eV in r²SCAN, it missed 76 measured coefficients by 24 μV/K in the median, and nine in ten by under 100. Our checks add no k-points between the lines that a note describes, so a value can occasionally be off by several times what they show, above all where many bands cross near an edge, as in a supercell."}, "notes": ["The undoped values hang on the gap, and the coefficient above all on the assumption that electrons and holes have the same relaxation time.", "Each mass is that of one parabolic band with as many electrons and the same conductivity or Seebeck coefficient. Those are of the electrons alone, and count the undoped crystal's own among them.", "The values without an axis are for grains of all orientations side by side.", "While one sign of carrier conducts, the coefficient depends on how the relaxation time changes with energy, and not on its length. The second set of values has scattering in proportion to the density of states, which in doped crystals missed measurements by more, nearly always falling short, and sometimes had the wrong sign.", "Doping only moves the Fermi level in the static crystal's bands, which is crude at 10²¹ per cm³. Phonon drag and polarons are left out, and whether the crystal can be so doped or so heated isn't calculated."], "caution": "Some of these results are doubtful; see the notes after them.", "values": {"net_doping_per_cm3": [1e+18, 1e+19, 1e+20, 1e+21], "seebeck_coefficient_microvolt_per_K": {"300 K": [-290, -131, -46, null], "600 K": [-81, -192, -92, null], "900 K": [-59, -120, -138, -79]}, "seebeck_coefficient_with_scattering_by_density_of_states_microvolt_per_K": {"300 K": [-234, -74, -1, null], "600 K": [-148, -131, -16, null], "900 K": [-102, -110, -42, 51]}, "seebeck_coefficient_by_axis_microvolt_per_K": {"a": {"300 K": [-299, -135, -43, null], "600 K": [-114, -200, -93, null], "900 K": [-58, -126, -154, -135]}, "b": {"300 K": [-284, -127, -44, null], "600 K": [-57, -183, -88, null], "900 K": [-44, -105, -129, -60]}, "c": {"300 K": [-308, -144, -54, null], "600 K": [-179, -222, -105, null], "900 K": [-131, -177, -151, -69]}}, "conductivity_over_relaxation_time_1e18_per_ohm_m_s": {"300 K": [0.15, 1.3, 7.5, null], "600 K": [0.49, 1.1, 6.9, null], "900 K": [1.5, 1.7, 5.9, 24]}, "conductivity_over_relaxation_time_by_axis_1e18_per_ohm_m_s": {"a": {"300 K": [0.07, 0.62, 3.7, null], "600 K": [0.22, 0.54, 3.4, null], "900 K": [0.72, 0.84, 3.0, 16]}, "b": {"300 K": [0.32, 2.6, 15, null], "600 K": [1.1, 2.3, 13, null], "900 K": [3.0, 3.4, 11, 41]}, "c": {"300 K": [0.058, 0.53, 4.1, null], "600 K": [0.19, 0.5, 3.8, null], "900 K": [0.63, 0.78, 3.2, 14]}}, "undoped_seebeck_coefficient_microvolt_per_K": {"300 K": -40, "600 K": -32, "900 K": -50}, "undoped_seebeck_coefficient_with_scattering_by_density_of_states_microvolt_per_K": {"300 K": -234, "600 K": -132, "900 K": -101}, "undoped_seebeck_coefficient_by_axis_microvolt_per_K": {"a": {"300 K": -163, "600 K": -67, "900 K": -49}, "b": {"300 K": 4, "600 K": -6, "900 K": -35}, "c": {"300 K": -221, "600 K": -141, "900 K": -124}}, "undoped_conductivity_over_relaxation_time_1e18_per_ohm_m_s": {"300 K": 0.03, "600 K": 0.46, "900 K": 1.4}, "undoped_conductivity_over_relaxation_time_by_axis_1e18_per_ohm_m_s": {"a": {"300 K": 0.012, "600 K": 0.21, "900 K": 0.71}, "b": {"300 K": 0.069, "600 K": 1.0, "900 K": 3.0}, "c": {"300 K": 0.009, "600 K": 0.17, "900 K": 0.61}}, "undoped_carriers_of_each_sign_per_cm3": {"300 K": 1.2e+17, "600 K": 2.5e+18, "900 K": 1.2e+19}, "fermi_level_above_the_conduction_band_bottom_eV": {"300 K": [-0.02, 0.06, 0.23, null], "600 K": [-0.06, 0.02, 0.21, null], "900 K": [-0.04, -0.01, 0.17, 0.47]}, "conductivity_mass_in_electron_masses": {"300 K": [0.19, 0.22, 0.38, null], "600 K": [0.26, 0.28, 0.41, null], "900 K": [0.36, 0.37, 0.49, 1.2]}, "seebeck_mass_in_electron_masses": {"300 K": [0.22, 0.23, 0.33, null], "600 K": [0.26, 0.27, 0.35, null], "900 K": [0.33, 0.33, 0.41, 0.92]}, "highest_power_factor_over_relaxation_time_1e10_W_per_m_K2_s": {"300 K": 2.2, "600 K": 7.7, "900 K": 15}, "doping_at_that_power_factor_per_cm3": {"300 K": 9e+18, "600 K": 9e+20, "900 K": 1e+21}, "seebeck_coefficient_at_that_power_factor_microvolt_per_K": {"300 K": -138, "600 K": -56, "900 K": -79}, "with_a_coefficient_of_at_least_100_microvolt_per_K": {"highest_power_factor_over_relaxation_time_1e10_W_per_m_K2_s": {"600 K": 6.0, "900 K": 13}, "doping_at_that_power_factor_per_cm3": {"600 K": 5e+19, "900 K": 3e+20}, "seebeck_coefficient_at_that_power_factor_microvolt_per_K": {"600 K": -117, "900 K": -101}}, "gap_of_these_bands_eV": 0.19}, "structure": {"cell": {"a": 8.626, "b": 5.272, "c": 9.626}, "sites": [["Ba", "4c", 0.0257, 0.25, 0.1753], ["Sr", "4c", 0.1447, 0.25, 0.5796], ["Ge", "4c", 0.2671, 0.25, 0.8978]], "relaxed_in": "r²SCAN", "starting_structure": "a calculated one from the Open Quantum Materials Database"}, "ground_state": {"method": "r²SCAN", "program": "dft", "energy_above_hull_meV_per_atom": 0, "magnetic_order": "none"}, "notes_on_the_results": {"notes": ["The undoped crystal's own electrons and holes change the coefficient by 10 μV/K or more up to 10¹⁸ per cm³ at 300 K, up to 10¹⁹ at 600 K and up to 10¹⁹ at 900 K, and the second set's often at heavier doping and lower temperature too. Those values hang on the gap, and on giving electrons and holes the same relaxation time. r²SCAN usually makes a gap too narrow. HSE06 gives these bands a gap of 0.36 eV.", "The bands have a gap of 0.19 eV, against a gap of 0.19 eV without spin–orbit coupling.", "Within 0.3 eV of their bottom, the conduction bands have minima at Γ (one valley).", "The sums count the calculated bands' states within 1.2 eV of the band edges, with BoltzTraP2's limit on the Fermi function's argument (fd._FD_XMAX) set to 60. For the second set, our script finds the mean squared velocity at each energy in bins of 0.005 meV, on up to eight randomly shifted k-meshes.", "BoltzTraP2 interpolated the bands from 288 k-points that symmetry leaves distinct, and misses further points near the edges by about 1 meV. The crystal's lattice planes lie up to 9.6 Å apart, so each k-point near a band edge was put on a line of 12 across the zone, at right angles to those planes. As a check, the sums were repeated with lines of half as many, and with a Fourier series that is smoother from one line to the next, and on a coarser mesh of the interpolated bands, each time with other random shifts. That changes the given tables of Seebeck coefficients and conductivities by 5% or less, with a coefficient's size taken as at least 86 μV/K and at most 500.", "A null Seebeck coefficient at one doping is where the Fermi level would lie over 0.5 eV beyond the gap, which wasn't calculated.", "The highest power factor is sought among the dopings of 10¹⁷ to 10²¹ per cm³ that give the coefficient the carriers' own sign, and leave the Fermi level within 0.5 eV of the gap. At 600 and 900 K it is still rising at one of those limits. At 600 and 900 K its coefficient is under 100 μV/K in size, so the carriers' own conduction of heat would leave a poor thermoelectric.", "The remaining notes are on the crystal's structure and ground state.", "Learned potentials relaxed some other structures of this formula and put them higher, and DFT didn't calculate them, so one may still be lower.", "In r²SCAN, a gap as narrow as this crystal's is often half the real one, or less."]}, "run_times": {"this_property": ["r²SCAN+SOC single point with band energies, 4 runs (12 atoms, 54 k-points): from 24 s (bands at 20 k-points) to 53 s (bands at 34 k-points) on 16 vCPUs (Intel Xeon), summing to 2.5 min.", "r²SCAN+SOC single point with band energies (12 atoms, 54 k-points, bands at 217 k-points): 4.8 min on 16 vCPUs (Intel Xeon).", "BoltzTraP2, band interpolation and Boltzmann transport, 4 runs (12 atoms, 15 bands): from 10 s to 29 s (both of those: 288 irreducible k-points) on 4 vCPUs (AMD EPYC), summing to 70 s.", "BoltzTraP2, band interpolation and search for valleys (12 atoms, 15 bands, 77 irreducible k-points): 2 s on 4 vCPUs (AMD EPYC).", "Together these used 2.0 vCPU-hours."]}}